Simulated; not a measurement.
{"formula": "La2Cu4SnGe3", "space_group": "P-4m2", "property": "optical response and colour of a metal", "method": {"name": "r²SCAN", "program": "dft", "known_error": "In our tests on 21 metals, its reflectance near 633 nm missed the measured one by 4 percentage points in the median, but by 19 to 28 in copper, TiN and AuAl₂, and in an earlier test by 38 in VN."}, "notes": ["The spectrum is that of independent particles, without local fields or spin–orbit coupling. The free electrons' damping isn't calculated, but taken as 0.1 eV. The transitions between bands are smeared by 0.1 eV, and their lifetimes, which would smooth peaks and dips, are left out.", "A reflectance is a flat surface's at normal incidence, and the colour is that of its mirror reflection in daylight. They and ε are means over polarisations. The film is free-standing and has that mean ε, and the sunlight is AM1.5G. The sphere is far smaller than the wavelength, and a value for a range is a mean over photon energy.", "r²SCAN puts the filled d bands of Cu too high, so any transitions from them begin too low, in a true metal by some tenths of an eV. r²SCAN misplaces the f levels of La, so the transitions from or to them are unreliable.", "The lowest plasmon is taken as the first energy at which ε₁ rises through zero with an ε₂ under 2, or under 5 if that zero is sharp. The strongest peak of energy loss can lie far higher. Over 8 eV ε₁ often grazes zero, so the plasmon can be many eV wide, and another zero could have counted. Its energy hasn't been tested against measurement."], "values": {"unscreened_plasma_energy_of_free_electrons_eV": 4.46, "least_unscreened_plasma_energy_over_polarisations_eV": 3.5, "polarisation_of_plasmon_and_onset": "across c", "lowest_plasmon_eV": 14.25, "interband_onset_eV": null, "reflectance_percent": {"450 nm": 49, "550 nm": 51, "633 nm": 52, "650 nm": 52}, "permittivity_at_633_nm": {"ε1": 1.4, "ε2": 19}, "interband_ε2": {"0.5 eV": 59, "0.75 eV": 27, "1 eV": 17, "1.25 eV": 15, "1.5 eV": 16, "2 eV": 18, "3 eV": 14, "5 eV": 7.9}, "colour_CIELAB": {"L*": 77, "a*": -1, "b*": 2, "C*": 2}, "sunlight_absorbed_by_an_opaque_piece_percent": 43, "daylight_through_a_10_nm_film_percent": 25, "width_of_hyperbolic_range_eV": 0.0, "absorption_of_a_small_sphere_in_water_um2_per_um3": {"400 to 700 nm": 15, "700 to 1350 nm": 7.3}, "mean_interband_ε2_from_800_to_2500_nm": 23}, "structure": {"cell": {"a": 4.293, "c": 10.259}, "sites": [["La", "2g", 0, 0.5, 0.2334], ["Cu", "1a", 0, 0, 0], ["Cu", "1b", 0.5, 0.5, 0], ["Cu", "2g", 0, 0.5, 0.6417], ["Sn", "1c", 0.5, 0.5, 0.5], ["Ge", "1d", 0, 0, 0.5], ["Ge", "2g", 0, 0.5, 0.877]], "relaxed_in": "r²SCAN", "starting_structure": "a calculated one from the Alexandria database"}, "ground_state": {"method": "r²SCAN", "program": "dft", "energy_above_hull_meV_per_atom": 33, "magnetic_order": "none"}, "notes_on_the_results": {"notes": ["The free electrons' plasma energy is 4.46 eV (4.9 across c and 3.5 along c). The plasmon is given for light polarised across c, where the crystal conducts best. That polarisation's ε₁ first rises through zero at 1.55 eV, but with an ε₂ of 17 that is too damped to count as a plasmon. The lowest zero that is sharp, or has little loss, is the plasmon at 14.25 eV.", "Up to 8 eV, the mean ε₂ of the transitions between bands has a local peak of 19 at 1.8 eV. For light polarised across c, the ε₂ of the transitions between bands is already over 1 at 0.3 eV, the lowest energy that is looked at, so no onset is given. A clear window, in which it stays under 1 just above the plasmon, is looked for only where the plasmon lies under 5 eV.", "At 633 nm, by axis, ε is −0.65 + 19i across c and 5.4 + 18i along c. Depending on the polarisation, it reflects 54% across c and 48% along c, a contrast of 6 points.", "The absorption of a small sphere of it in water has no strong, clear peak between 0.5 and 5 eV, but rises to 65 μm² per μm³ by 5 eV. The sphere's plasmon needs ε₁ near −3.5 and a small ε₂.", "From 2.25 eV to 3.59 eV, ε₁ is negative for one polarisation and positive for another, and that is the widest of several such stretches. But to count as hyperbolic it has to be larger in size than ε₂ in both, and no such range is 0.05 eV wide. Within that stretch it comes nearest at 3.19 eV, where ε is −2.1 + 14i across c and 2.1 + 14i along c."]}, "run_times": {"this_property": ["r²SCAN single point with independent-particle optics (10 atoms, 294 k-points, 147-point k-mesh for the optics, 158 bands, k·p interpolation between the k-points): 1.8 min on 4 vCPUs (AMD EPYC)."]}}